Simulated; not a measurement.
{"formula": "TiCoIrGa", "space_group": "F-43m", "property": "orbital make-up of the electronic states", "method": {"name": "r²SCAN, with Löwdin's projections of the states", "program": "our DFT code", "known_error": "In our tests on 61 crystals, our DFT code and VASP agreed within 0.05 eV on a centre and 1 point on a share nine times in ten, but another choice of orbitals often changes a share by 10 to 60% of itself, and typically moves a centre by 0.1 eV, or by 0.3 for an early metal's d and 0.7 for a metal's p."}, "notes": ["Our DFT code projects the states on free atoms' orbitals, made orthogonal by Löwdin's method, and our own script averages over energy, so counts and shares are approximate.", "A shell's centre is the mean energy of the middle 80% of its filled states, over all its element's atoms, and its marks are the means around their 10% and 90% points. Its count includes its share of the bonds, so a formally empty shell has one too.", "Energies are from the Fermi level, and states are counted down to −12 eV, or −17 for Ti 3d, Ga 4s and Ga 4p. A shell may have gaps between its marks, so its centre is a mean and needn't be a level. Weight in a distant band can pull a mark far out, and the centre too.", "Densities of states are of both spins, and are converged to about 5%, except beside narrow peaks and in dips. Those at the Fermi level are averaged over about 0.1 eV, so beside a steep edge they take in its tail.", "The rest of the states lies in shells that aren't named, such as most elements' outer s, or in no orbital, as between the atoms. Most metals' empty p shells aren't projected on, so their neighbours' counts and shares take in part of that weight.", "These states are calculated without spin–orbit coupling, which would split Ir 5d.", "The remaining notes are on the crystal's structure and ground state.", "r²SCAN can give a metal moments that are too large, or that the real one lacks, and can choose the wrong order."], "values": {"filled_shells": {"Ti 3d": {"electrons_per_atom": 2.9, "centre_eV": -2.77, "lower_mark_eV": -5.6, "upper_mark_eV": -0.8}, "Co 3d": {"electrons_per_atom": 7.8, "centre_eV": -2.3, "lower_mark_eV": -4.2, "upper_mark_eV": -1.1}, "Ir 5d": {"electrons_per_atom": 8.0, "centre_eV": -3.53, "lower_mark_eV": -5.4, "upper_mark_eV": -1.7}, "Ga 4s": {"electrons_per_atom": 1.2, "centre_eV": -7.95, "lower_mark_eV": -9.6, "upper_mark_eV": -3.0}, "Ga 4p": {"electrons_per_atom": 2.6, "centre_eV": -4.09, "lower_mark_eV": -6.5, "upper_mark_eV": -1.1}}, "states_at_the_fermi_level_per_eV_per_atom": 0.3, "mean_states_per_eV_per_atom_in_ranges_from_the_fermi_level": {"−1.5 to 0 eV": 0.65, "−0.3 to 0 eV": 0.26, "0 to 0.3 eV": 0.35, "0 to 1.5 eV": 0.59}, "shares_at_the_fermi_level_percent": {"Ti 3d": 34, "Co 3d": 23, "Ir 5d": 18, "Ga 4p": 15, "Ga 4s": 2, "the rest": 8}, "states_at_the_fermi_level_per_eV_per_atom_of_its_element": {"Ti 3d": 0.41, "Co 3d": 0.29, "Ir 5d": 0.22, "Ga 4s": 0.019, "Ga 4p": 0.18}}, "structure": {"cell": {"a": 6.001}, "sites": [["Ti", "4a", 0, 0, 0], ["Co", "4c", 0.25, 0.25, 0.25], ["Ir", "4d", 0.75, 0.75, 0.75], ["Ga", "4b", 0.5, 0.5, 0.5]], "relaxed_in": "r²SCAN", "starting_structure": "a calculated one from the Open Quantum Materials Database"}, "ground_state": {"method": "r²SCAN", "program": "our DFT code", "energy_above_hull_meV_per_atom": 0, "magnetic_order": "antiferromagnetic"}, "notes_on_the_results": {"notes": ["Within 1.5 eV of the Fermi level the density of states, per eV and atom and averaged over about 0.1 eV, is highest (1.83) at +1.35 eV. Within 1.5 eV of the Fermi level it is lowest (0.017) at +0.85 eV."]}, "run_times": {"this_property": ["Our DFT code, r²SCAN single point with density of states (8 atoms, 486 k-points, 2,816-point k-mesh for the density of states, spin-polarised): 32 s on 16 vCPUs (AMD EPYC)."]}}